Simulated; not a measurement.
{"formula": "Au2B2SeS3", "space_group": "C2", "property": "band gap under pressure", "method": {"name": "r²SCAN, from cells of slightly less and more volume with the shape and atoms relaxed, at 0 K", "program": "dft", "known_error": "In our tests of r²SCAN on nine mostly stiff crystals without moments, the gap's dE/d ln V was on average 1.0 eV from the measured one and its dE/dP 7 meV per GPa, though a soft crystal's error per GPa can be many times that."}, "notes": ["The slopes leave out spin–orbit coupling, which can change them.", "The remaining notes are on the crystal's structure and ground state.", "The gap in r²SCAN is typically 20 to 30% too narrow, by our tests.", "With spin–orbit coupling a gap in r²SCAN is usually too narrow, so it needn't be nearer the real one than the gap without."], "caution": "Some of these results are doubtful; see the notes after them.", "values": {"gap_slope_with_pressure_meV_per_GPa": null, "gap_slope_with_log_volume_eV": null, "least_direct_gap_slope_with_log_volume_eV": null, "hydrostatic_bulk_modulus_GPa": 91.3}, "structure": {"cell": {"a": 10.581, "b": 5.369, "c": 5.576, "beta": 122.32}, "sites": [["Au", "4c", 0.1214, 0, 0.8038], ["B", "4c", 0.1324, 0.5211, 0.3888], ["Se", "2a", 0, 0.7155, 0], ["S", "2b", 0, 0.3689, 0.5], ["S", "4c", 0.2295, 0.2528, 0.3184]], "relaxed_in": "r²SCAN", "starting_structure": "a guess, made by putting other elements into a known structure and scaling its cell"}, "ground_state": {"method": "r²SCAN", "program": "dft", "energy_above_hull_meV_per_atom": 252, "band_gap_eV": 1.7, "band_gap_with_spin_orbit_eV": 1.55, "magnetic_order": "none"}, "notes_on_the_results": {"notes": ["With 2% less and more volume (steps of 0.02 in ln V), and the shape and atoms relaxed, the pressure changes by +1.92 and −1.73 GPa, which is a bulk modulus of 91.3 GPa. Each 1% of volume changes a by 0.32%, b by 0.21% and c by 0.30%, and the angles too.", "The r²SCAN gap changes by −13 meV when squeezed and by −30 meV when stretched. Those make no single slope. The squeezed side alone gives a dE/d ln V of 0.65 eV and the stretched side −1.49, and neither counts as a result.", "The least direct gap changes by −22 meV when squeezed and by −17 meV when stretched. Those make no single slope. The squeezed side alone gives a dE/d ln V of 1.11 eV and the stretched side −0.87, and neither counts as a result.", "A small strain leads to a lower energy, so the structure may be unstable, and these results are for it with its symmetry kept.", "The remaining notes are on the crystal's structure and ground state.", "The crystal's relaxation moved far from the starting structure.", "Started from a learned potential's guess instead, DFT relaxes the crystal into another form, with space group C2 and 16.65 Å³ per atom, which is 5 meV per atom lower, and which the energy above the hull doesn't count."]}, "run_times": {"this_property": ["r²SCAN relaxation in a fixed cell, 7 runs (8 atoms, 300 k-points): from 12 s (2 steps) to 22 s (6 steps) on 16 vCPUs (AMD EPYC), summing to 2.0 min.", "r²SCAN single point with band energies, 3 runs (8 atoms, 72 k-points): from 11 s (bands at 68 k-points) to 13 s (bands at 78 k-points) on 4 vCPUs (AMD EPYC), summing to 36 s.", "Together these used 35 vCPU-minutes."]}}